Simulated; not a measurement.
{"formula": "Sr3Ru4O12", "space_group": "I4/mmm", "property": "band gap", "method": {"name": "HSE06, without phonons or spin–orbit coupling", "program": "dft", "known_error": "In our tests HSE06 and r²SCAN disagreed on which magnets are half-metals, as on Co₂MnSi and Co₂FeSi, and we have no test of one spin's gap against measurement."}, "notes": ["HSE06 exaggerates a metal's splitting of the spins, and can make a half-metal of one that really has no such gap, or no moments.", "The calculation keeps the crystal's symmetry, so it could miss a gap that needs orbitals or charges to order, or atoms to pair.", "Spin–orbit coupling, which is left out, can open a gap in a partly filled 4d or 5d shell.", "The remaining notes are on the crystal's structure and ground state.", "Without a U, r²SCAN can turn an insulating oxide or halide with moments into a metal.", "r²SCAN can give a metal moments that are too large, or that the real one lacks, and can choose the wrong order."], "caution": "The crystal's structure or ground state is in some doubt; see the notes after the results.", "values": {"band_gap_eV": 0.0, "gap_of_one_spin_eV": 1.73}, "structure": {"cell": {"a": 7.796, "c": 7.73}, "sites": [["Sr", "2a", 0, 0, 0], ["Sr", "4c", 0, 0.5, 0], ["Ru", "8f", 0.25, 0.25, 0.25], ["O", "8h", 0.2788, 0.2788, 0], ["O", "16n", 0, 0.2568, 0.2126]], "relaxed_in": "r²SCAN", "starting_structure": "a calculated one from the Alexandria database"}, "ground_state": {"method": "r²SCAN", "program": "dft", "energy_above_hull_meV_per_atom": 57, "band_gap_eV": 0.0, "magnetic_order": "ferromagnetic", "kind_of_order_is_decided_in_this_method": false}, "notes_on_the_results": {"notes": ["It is a half-metal in HSE06: the majority spin has a gap of 1.73 eV, with the Fermi level about 1.1 eV above the gap's lower edge.", "In r²SCAN it isn't a half-metal.", "The remaining notes are on the crystal's structure and ground state.", "The crystal's relaxation began in space group Im-3 with 19 atoms in the primitive cell, and didn't keep that symmetry.", "The ground state leaves out spin–orbit coupling, which is strong on Ru, and can change or remove the moments, and with them the order and any gap."]}, "run_times": {"this_property": ["HSE06 single point with band energies, 2 runs (19 atoms, 4×4×4 k-mesh, bands at 5 k-points, spin-polarised): 4.5 to 6.9 min each on 16 vCPUs (AMD EPYC).", "PBEsol+U single point, 5 runs (19 atoms, 16 k-points, spin-polarised): 5 to 12 s each on 4 vCPUs (AMD EPYC), summing to 46 s.", "PBEsol+U search for the lowest filling of the orbitals (19 atoms, 16 k-points, spin-polarised, light settings): 2.4 min on 4 vCPUs (Intel Xeon 6975P-C).", "PBEsol+U single point (19 atoms, 16 k-points, spin-polarised): 8 s on 4 vCPUs (AMD EPYC).", "Together these used 3.3 vCPU-hours."]}}